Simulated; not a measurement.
{"property": "adsorption energy", "adsorbate": "SiHCl3", "adsorbate_name": "trichlorosilane", "adsorbate_formula": "HCl3Si", "surface": "W(110), with half a layer of O in threefold hollows (2×1)", "series": ["Adsorption of the chlorosilanes on W(110), with half a layer of O in threefold hollows (2×1), changing the number of Cl", "Adsorption of SiHCl3 on metals with adsorbed O, changing the metal, with its usual cover of O"], "definition": "The energy of the slab with one adsorbate, less those of the relaxed clean slab and the free adsorbate, so that a negative one means binding. It has no zero-point, thermal or spin–orbit term.", "method": "Plane-wave PAW DFT, with a dipole correction and Gaussian smearing of 0.2 eV, extrapolated to none. r²SCAN+rVV10 relaxed the slabs at a cutoff of 570 eV with a Γ-centred 3×3 mesh. rev-vdW-DF2 and vdW-DF2 each relaxed the lowest structure and its references again, with no search of its own (so a looser form may be lower in it) and with the slab scaled to its own lattice, at 510 eV (570 for vdW-DF2). The free adsorbate is in a box, at Γ with 0.01 eV of smearing. The DFT code's cutoffs are the middle of a smooth edge, and its single points have its search for lower electronic states. The slab's runs have no spin.", "slab": "The slab was cut from the bulk crystal, with 4 atomic layers. The lowest 2 are held at the bulk's places. Its cell has 64 W and 8 O, and one adsorbate on one side, which is 0.88 per nm².", "search": "The learned potential PET-MAD with D3 and another learned potential proposed poses from 208 starts and 48 further moves. DFT took a few steps in 13 trials, and went on to relax 7. The search was for the whole molecule, and didn't look for its reactions, whose products may lie much lower. Starts were put in contact, so a barrier may lie between the gas and a structure here.", "known_errors": "This sort of face wasn't checked against measurements. On others r²SCAN+rVV10 mostly bound small adsorbates too strongly, with mean errors of 23% for atoms, radicals and CO on bare metals, 31% for other molecules there and 41% on bare conducting compounds. Against the RPA on its own structures, on Cu, Ru, Mo and TiN, r²SCAN+rVV10 bound molecules more strongly by 0.42 eV on average (44%, in 38 cases), and atoms and radicals by 0.45 eV (12%, in 17). rev-vdW-DF2 did so by 21% and 13%. In 70 random cases, two searches that were at least as thorough as this one differed by over 0.05 eV in five (by up to 1.2 eV, or about 50%), and in a sixth only one of them found a minimum with the molecule whole. So a lower structure is missed in a few per cent or more. In 25 cases, 1.3 to 2 times the area moved the energy by 0.02 eV on average (1%), and 0.19 at most. On ten metallic faces two more held layers moved CO's and O's energies by 0.06 eV on average (2%), and by 0.13 at most.", "adsorption_energy_eV": {"r²SCAN+rVV10": -0.51, "rev-vdW-DF2": -0.42, "vdW-DF2": -0.4}, "agreement": "The 3 functionals agree on the sign. They span 0.11 eV, or 22% of r²SCAN+rVV10's value.", "lower_product_from_another_start": {"about": "So in r²SCAN+rVV10 the whole adsorbate is at best metastable. The barrier to this wasn't calculated and may be high, and other products may lie lower.", "binding": "It is split into Cl2HSi (bonded to the surface's O) and Cl (bonded to the surface's W). Within the adsorbate 1 Si–Cl bond opened.", "energy_from_the_same_zero_eV": {"r²SCAN+rVV10": -1.66, "rev-vdW-DF2": -1.4, "vdW-DF2": -1.09}}, "log10_of_the_desorption_rate_per_s": {"about": "Only an estimate, which takes the binding energy for the barrier. Its prefactor of 1e16 per second is assumed, and could be off by two or three powers of ten. Each 0.1 eV of error in the energy is about another, and r²SCAN+rVV10 mostly binds too strongly, so the true rate is probably higher, and may lie outside the range. A reaction may come first.", "150 °C": {"r²SCAN+rVV10": 10, "range_over_the_functionals": [10, 11]}, "300 °C": {"r²SCAN+rVV10": 12, "range_over_the_functionals": [12, 12]}}, "in_r²SCAN+rVV10": {"geometry": {"about": "A bond here is a distance within 0.4 Å of the sum of two covalent radii, or 0.3 Å with H.", "binding": "No atom of it is within bonding distance of the surface, and it has no ordinary hydrogen bond.", "pair_that_comes_nearest_to_a_bond_ang": {"adsorbate Cl to surface W": 3.52}, "height_of_its_lowest_Cl_over_the_outermost_O_ang": 2.21, "its_most_changed_bonds_free_and_adsorbed_ang": {"Si–Cl": [[2.03, 2.043], [2.03, 2.041], [2.03, 2.026]], "Si–H": [[1.466, 1.463]]}, "largest_move_in_the_slab_but_for_H_ang": {"O": 0.02}, "shortest_distance_to_its_periodic_images_ang": 7.64}, "parts_of_the_energy_eV": {"straining_the_slab": 0.0, "straining_the_adsorbate": 0.01, "joining_the_two_in_those_shapes": -0.52}, "rVV10's_term_within_the_whole_eV": -0.37, "bader_charges_e": {"net_on_the_adsorbate's_atoms": 0.01}, "dipole_of_the_free_adsorbate_debye": 0.76, "work_function_clean_and_covered_eV": [5.13, 4.87], "d_band_centre_of_the_clean_site_from_the_fermi_level_eV": {"W": -0.18}, "vibrations": {"about": "Harmonic and unscaled. The slab is fixed. Modes against the surface are rough, and those under 100 cm⁻¹ aren't listed.", "free_per_cm": [2303, 805, 803, 595, 593, 489, 250, 173, 173], "adsorbed_per_cm": [2324, 793, 777, 595, 563, 482, 243, 175, 173], "change_of_zero_point_energy_on_adsorption_eV": 0.01}, "structure": {"about": "In Å, from the slab's nearest atom, with z along the outward normal.", "cell_ang": [[10.951, 0.0, 0.0], [-3.65, 10.325, 0.0], [0.0, 0.0, 29.0]], "adsorbate": ["Si -1.93 0.64 2.93", "H -0.63 1.13 2.48", "Cl -2.00 0.58 4.96", "Cl -2.26 -1.24 2.21", "Cl -3.42 1.86 2.25"], "nearest_atoms_of_the_slab": ["O 0.00 0.00 0.00", "O -0.91 2.57 0.00", "O -4.57 -2.59 -0.01", "W -1.45 -0.83 -1.19", "O -5.49 -0.01 -0.01", "W -2.36 1.75 -1.20", "W -4.98 1.64 -1.15", "O -6.40 2.57 0.00", "W 0.50 1.64 -1.15", "W -4.07 -0.94 -1.15"]}}, "as_the_other_functionals_relaxed_it": {"rev-vdW-DF2": {"lattice_longer_by_percent": 0.3, "distance_from_its_Cl_to_W_ang": 3.6}, "vdW-DF2": {"lattice_longer_by_percent": 2.7, "distance_from_its_Cl_to_W_ang": 3.87}}, "orbital_levels_from_the_vacuum_eV": {"about": "An empty level within 1.2 eV of the vacuum is left out.", "r²SCAN+rVV10": {"free_adsorbate": {"highest_filled": -8.33}}}, "runs_below": "They are those on the slab with its adsorbate, and any that ran out of memory. The references' had like inputs, and are left out with their warnings. The first steps were stopped after six on purpose, which the DFT code can call a failure.", "run_times": ["relaxations with a learned potential, and not DFT (77 atoms): 19 s on one shared H100.", "search for poses with the learned potential PET-MAD-S 1.6.0 and D3 (77 atoms): 720 s on 16 vCPUs (AMD EPYC).", "r²SCAN+rVV10 first steps from several poses in the DFT code, 4 runs (77 atoms): 1,498 to 1,908 s each on 8 vCPUs (AMD EPYC, Intel Xeon).", "r²SCAN+rVV10 relaxation, 7 runs (77 atoms): 189 to 541 s each on 8 vCPUs (AMD EPYC, Intel Xeon).", "r²SCAN+rVV10 forces at displaced structures, for vibrations, in the DFT code (77 atoms): 6,603 s on 8 vCPUs (AMD EPYC).", "r²SCAN+rVV10 single point, 5 runs (77 atoms): 231 to 386 s each on 16 vCPUs (AMD EPYC, Intel Xeon).", "run in the DFT code that needed more memory, 3 runs: 150 to 581 s each on 8 vCPUs (AMD EPYC, Intel Xeon).", "rev-vdW-DF2 relaxation, 2 runs (77 atoms): 331 to 1,220 s each on 8 vCPUs (AMD EPYC, Intel Xeon).", "rev-vdW-DF2 single point, 2 runs (77 atoms): 54 to 97 s each on 16 vCPUs (AMD EPYC).", "vdW-DF2 relaxation, 2 runs (77 atoms): 409 to 527 s each on 16 vCPUs (AMD EPYC).", "vdW-DF2 single point, 2 runs (77 atoms): 101 to 388 s each on 16 vCPUs (AMD EPYC, Intel Xeon)."]}